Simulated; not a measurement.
{"title": "H₂Se(g) → SeH* + H*, at neighbouring atoms of two dimers in one row (bare Ge and bare Ge) on Ge(001)-2×1", "sort": "dissociative adsorption", "process": "epitaxy on Ge from the vapour, or its doping, pretreatment or contamination", "equation": "H₂Se(g) → SeH* + H*", "surface": "Ge(001)-2×1: rows of dimers, eight to a cell. It is clean. The site is neighbouring atoms of two dimers in one row (Ge and Ge), which are bare. In the equation, * marks a group on the surface.", "molecules": ["hydrogen selenide"], "series": [{"series": "dissociative adsorption, as the reaction changes (crystal: Ge; face: (001)-2×1; cover of the other sites: none; at neighbouring atoms of two dimers in one row (bare Ge and bare Ge))", "what_changes": "the reaction", "here": "H₂Se(g) → SeH* + H*"}, {"series": "dissociative adsorption, as the crystal changes (reaction: H₂Se(g) → SeH* + H*; face: (001)-2×1; cover of the other sites: none; site: neighbouring atoms of two dimers in one row)", "what_changes": "the crystal", "here": "Ge, at neighbouring atoms of two dimers in one row (bare Ge and bare Ge)"}, {"series": "dissociative adsorption, as the site changes (reaction: H₂Se(g) → SeH* + H*; crystal: Ge; face: (001)-2×1; cover of the other sites: none)", "what_changes": "the site", "here": "at neighbouring atoms of two dimers in one row (bare Ge and bare Ge)"}], "method": {"slab": "The slab has 7 atomic layers, and was built at the bulk's r²SCAN+rVV10 lattice constants. Its lowest two layers are held, as is the underside's ending of H. The top's reconstruction and cover were chosen, and weren't tested against others. For this record DFT relaxed all but the 64 held atoms of the slab's 144 (Ge₁₁₂H₃₂), in a periodic cell of 16.00 by 16.00 Å at 90° (2.56 nm²) that is 27.5 Å high.", "dft": "Plane-wave PAW DFT in our DFT code, with a cutoff of 510 eV (around which the plane waves fade out), the single k-point (0.25, 0.25), Gaussian smearing of 0.02 eV and a dipole correction. Each gas is one molecule in a box, at the same cutoff. Structures were converged on r²SCAN+rVV10's own forces, to 0.03 eV/Å unless a doubt says otherwise, by our optimiser, in which a learned potential only chooses the next point. Each energy is then a single point with a search for lower electronic states, magnetic ones included. The values in HSE06-D3(BJ), rev-vdW-DF2 and RPBE are such single points on r²SCAN+rVV10's structures, and not those methods' own minima or saddles. RPBE has no dispersion term, so can put a state that dispersion binds, as it does a large adsorbed molecule, far too high.", "search": "Paths were searched with the potential PET-MAD (PET-MAD-S 1.6, learned from r²SCAN without spin), with D3(BJ) added. From 2 choices of reacting atoms it relaxed 100 poses with the bonds half made, tried to climb from 6 of them to saddles, and drove the bonds from 10 other starts, and found 8 paths, repeats included. 4 of the lowest paths were then tried in DFT. The record gives one that runs downhill from the gas if there is one, and otherwise the lowest, preferring those without side reactions. Each saddle has a negative curvature in DFT, and was followed down on both sides. A lower path, or another reaction altogether, may exist. Any barrier between the gas and the path's start wasn't searched for in DFT.", "zero_point_terms": "They are harmonic, from the vibrations of 10 atoms at and around the reacting bonds, with all the others held. Each is for r²SCAN+rVV10's own states, and needn't suit a method whose value is between others.", "warnings": "The optimiser's points go through the program's interface for dynamics, which can warn of a trajectory's energy whenever the search jumps to an unrelated structure. A real change of electronic state at a given structure shows against its single point, and is then listed as a doubt."}, "known_errors": ["This sort of step missed our check against measurements. Against 3 measured activation energies of hydrides' and HCl's sticking on Si(001) and Ge(001), with zero-point terms added and the lowest of our mechanisms for each, r²SCAN+rVV10 was off by 0.33 eV on average (98% of their mean size), and too low in each. On the same structures the error was 0.26 eV (77%) in HSE06-D3(BJ), 0.21 eV (62%) in rev-vdW-DF2, 0.19 eV (57%) in RPBE. An apparent activation energy of sticking is only a rough measure of the saddle's energy from the gas.", "In 94 random steps of this kind, a second search with two to four times the tries found a path more than 0.1 eV lower, or one with no barrier, in 6, where barriers averaged 1.0 eV. Six slower ones hadn't ended, and neither search can find a mechanism that wasn't among its routes.", "On our structures, mostly of non-metals, VASP's single points repeated 133 of r²SCAN+rVV10's barriers to 0.008 eV on average (1% of their mean size), and 159 reaction energies to 0.012 eV (1%). A finer k-mesh moved such values by under 0.01 eV on average (under 1%), and by 0.17 eV at most.", "Energies are electronic ones, extrapolated to no smearing, with no zero-point, thermal or entropy terms and no spin–orbit coupling. They hold for this slab and coverage, and the slab's size wasn't varied for this case."], "reacting_bonds": {"site_and_mechanism": "SeH goes to a surface Ge atom and H to the other", "bonds_to_form": ["Se145–Ge11", "H146–Ge15"], "bonds_to_break": ["Se145–H146"]}, "outcome": "One saddle was found on the path.", "values": [{"quantity": "barrier", "definition": "The energy of the saddle less that of the adsorbed complex. The path itself starts 0.04 eV above the latter, and no barrier between those two was calculated.", "eV": {"r²SCAN+rVV10": 0.07, "HSE06-D3(BJ)": 0.14, "rev-vdW-DF2": 0.1, "RPBE": 0.09}, "agreement": "The slab's 3 methods with dispersion span 0.07 eV.", "zero_point_term_to_add_eV": {"r²SCAN+rVV10": -0.07}}, {"quantity": "saddle's energy from the gas", "definition": "The energy of the saddle less that of the reactants apart. It's negative where the saddle lies below the gas's level.", "eV": {"r²SCAN+rVV10": -0.8, "HSE06-D3(BJ)": -0.82, "rev-vdW-DF2": -0.64, "RPBE": -0.22}, "agreement": "The slab's 3 methods with dispersion agree on the sign, and span 0.18 eV, or 22% of r²SCAN+rVV10's value. RPBE, without dispersion, has the same sign as r²SCAN+rVV10.", "zero_point_term_to_add_eV": {"r²SCAN+rVV10": -0.01}}, {"quantity": "reverse barrier", "definition": "The energy of the saddle less that of the path's end.", "eV": {"r²SCAN+rVV10": 0.92, "HSE06-D3(BJ)": 0.92, "rev-vdW-DF2": 0.75, "RPBE": 0.8}, "agreement": "The slab's 3 methods with dispersion span 0.17 eV, or 18% of r²SCAN+rVV10's value.", "zero_point_term_to_add_eV": {"r²SCAN+rVV10": -0.06}}, {"quantity": "adsorption energy", "definition": "The energy of the adsorbed complex less that of the reactants apart. It's negative where the gas binds, before it reacts. Only places near the reacting sites were searched.", "eV": {"r²SCAN+rVV10": -0.87, "HSE06-D3(BJ)": -0.95, "rev-vdW-DF2": -0.74, "RPBE": -0.32}, "agreement": "The slab's 3 methods with dispersion agree on the sign, and span 0.21 eV, or 24% of r²SCAN+rVV10's value. RPBE, without dispersion, has the same sign as r²SCAN+rVV10.", "zero_point_term_to_add_eV": {"r²SCAN+rVV10": 0.06}}, {"quantity": "reaction energy", "definition": "The energy of the path's end less that of the reactants apart. It's negative where the step releases energy. The product is the minimum in which this path ends, and may not be the lowest.", "eV": {"r²SCAN+rVV10": -1.72, "HSE06-D3(BJ)": -1.74, "rev-vdW-DF2": -1.39, "RPBE": -1.02}, "agreement": "The slab's 3 methods with dispersion agree on the sign, and span 0.35 eV, or 20% of r²SCAN+rVV10's value. RPBE, without dispersion, has the same sign as r²SCAN+rVV10.", "zero_point_term_to_add_eV": {"r²SCAN+rVV10": 0.05}}], "rate_constants": {"about": "log₁₀ of rates in s⁻¹ over one saddle at one site, by harmonic transition-state theory. Each takes its method's energies, and r²SCAN+rVV10's quantum vibrations of the atoms that the zero-point terms cover, with those under 50 cm⁻¹ raised to that. The spread is that of the methods with dispersion. It isn't the whole error, since tunnelling, other paths, anharmonic motion and the other atoms' entropy are left out. None is given where a barrier is too low for the theory, or from a molecule that the method binds by under 3kT. They haven't been checked against measurements, and aren't rates of growth or etching.", "tables": [{"of": "From the adsorbed complex over the saddle. The molecule can desorb instead, so this doesn't rank gases by how readily they react.", "rates": [{"celsius": 300, "log10_per_second": {"r²SCAN+rVV10": null, "HSE06-D3(BJ)": 11.4, "rev-vdW-DF2": null, "RPBE": null}}, {"celsius": 400, "log10_per_second": {"r²SCAN+rVV10": null, "HSE06-D3(BJ)": 11.5, "rev-vdW-DF2": null, "RPBE": null}}, {"celsius": 500, "log10_per_second": {"r²SCAN+rVV10": null, "HSE06-D3(BJ)": 11.6, "rev-vdW-DF2": null, "RPBE": null}}]}, {"of": "Backwards from the path's end over the saddle.", "rates": [{"celsius": 300, "log10_per_second": {"r²SCAN+rVV10": 4.6, "HSE06-D3(BJ)": 4.6, "rev-vdW-DF2": 6.1, "RPBE": 5.6}, "spread_in_decades": 1.5}, {"celsius": 400, "log10_per_second": {"r²SCAN+rVV10": 5.7, "HSE06-D3(BJ)": 5.7, "rev-vdW-DF2": 7.0, "RPBE": 6.6}, "spread_in_decades": 1.3}, {"celsius": 500, "log10_per_second": {"r²SCAN+rVV10": 6.6, "HSE06-D3(BJ)": 6.6, "rev-vdW-DF2": 7.7, "RPBE": 7.3}, "spread_in_decades": 1.1}]}]}, "notes": ["In the potential, 3 of the 8 paths that were found reached the product with no saddle."], "states": {"about": "All of these are r²SCAN+rVV10's, unless a key names another method. An atom's number is its place in the cell, and a bonded neighbour is any atom within about 1.3 times the sum of the covalent radii, which at a saddle can be a mere contact. Energies count from the surface before the step, with any arriving gas far away. An imaginary wavenumber is from DFT's curvature along a direction that the optimiser's model gave, so its size is a lower limit. Stiff vibrations are the harmonic ones above 1300 cm⁻¹, of the atoms around the reacting bonds alone. Bader's charges are left out where their basins were doubtful, and on a slab with covalent bonds between like atoms, where their signs can mislead. Löwdin's are on another scale, and are too positive by the electrons that their orbitals miss, as their mean shows. A slab's gap and edges are those of the whole thin slab at its k-points, surface states and underside included, so they aren't the material's own. Those points omit Γ, so they can overstate even the slab's gap, and serve only to compare states. Where a molecule has no bound empty level, its LUMO is a state of its box. The dipole is the whole cell's, and is positive where its positive end is on top.", "in_order": [{"state": "the surface before the step", "is": "a minimum", "bonded_neighbours_Å": {"Ge11": "Ge27 2.44, Ge23 2.44, Ge12 2.53", "Ge15": "Ge27 2.53, Ge16 2.53, Ge31 2.53"}, "loewdin_charges_e": {"Ge11": 0.2, "Ge15": -0.09, "mean of all atoms": 0.03}, "gap_eV": {"r²SCAN+rVV10": 0.72, "HSE06-D3(BJ)": 1.07}, "band_edges_from_the_vacuum_eV": {"r²SCAN+rVV10": {"highest_filled": -5.14, "lowest_empty": -4.41}, "HSE06-D3(BJ)": {"highest_filled": -5.23, "lowest_empty": -4.15}}, "dipole_e_Å": -0.1}, {"state": "the arriving gas", "is": "a molecule of H₂Se", "lengths_Å": {"Se145–H146": 1.46}, "stiff_vibrations_per_cm": [2427, 2441], "bonded_neighbours_Å": {"Se145": "H147 1.46, H146 1.46", "H146": "Se145 1.46"}, "loewdin_charges_e": {"Se145": -0.11, "H146": 0.12, "mean of all atoms": 0.04}, "homo_lumo_gap_eV": {"r²SCAN+rVV10": 5.63, "HSE06-D3(BJ)": 5.88}}, {"state": "the adsorbed complex", "is": "a minimum off the path, the lowest that was found with the gas whole, which may lie at another site", "energy_eV": -0.87, "lengths_Å": {"Se145–H146": 1.49, "Se145–Ge16": 2.64, "H146–Ge12": 2.88}, "stiff_vibrations_per_cm": [2183, 2249], "bonded_neighbours_Å": {"Ge12": "Ge11 2.52, Ge28 2.52, Ge24 2.52", "Ge16": "Ge28 2.46, Ge32 2.47, Ge15 2.58, Se145 2.64", "Se145": "H147 1.48, H146 1.49, Ge16 2.64", "H146": "Se145 1.49"}, "loewdin_charges_e": {"Ge12": -0.17, "Ge16": 0.1, "Se145": 0.22, "H146": 0.13, "mean of all atoms": 0.03}, "gap_eV": {"r²SCAN+rVV10": 0.73, "HSE06-D3(BJ)": 1.08}, "dipole_e_Å": 0.2, "other_bonds_since_the_reactants": "Ge16–Se145 formed"}, {"state": "the path's start", "is": "a minimum", "energy_eV": -0.83, "lengths_Å": {"Se145–Ge11": 2.63, "H146–Ge15": 2.51, "Se145–H146": 1.52}}, {"state": "the saddle", "is": "a saddle", "energy_eV": -0.8, "lengths_Å": {"Se145–Ge11": 2.56, "H146–Ge15": 1.98, "Se145–H146": 1.7}, "angles_deg": {"H146–Se145–Ge11": 88, "Se145–H146–Ge15": 156}, "imaginary_wavenumber_per_cm": 228, "stiff_vibrations_per_cm": [2368], "bonded_neighbours_Å": {"Ge11": "Ge27 2.46, Ge23 2.49, Ge12 2.57, Se145 2.56", "Ge15": "Ge27 2.49, Ge16 2.50, Ge31 2.51", "Se145": "H147 1.47, H146 1.70, Ge11 2.56", "H146": "Se145 1.70"}, "loewdin_charges_e": {"Ge11": 0.1, "Ge15": -0.12, "Se145": 0.11, "H146": 0.07, "mean of all atoms": 0.03}, "gap_eV": {"r²SCAN+rVV10": 0.75, "HSE06-D3(BJ)": 1.1}, "dipole_e_Å": 0.14}, {"state": "the path's end", "is": "a minimum", "energy_eV": -1.72, "lengths_Å": {"Se145–Ge11": 2.4, "H146–Ge15": 1.53, "Se145–H146": 4.1}, "stiff_vibrations_per_cm": [2067, 2390], "bonded_neighbours_Å": {"Ge11": "Se145 2.40, Ge27 2.46, Ge23 2.47, Ge12 2.58", "Ge15": "H146 1.53, Ge31 2.45, Ge27 2.45, Ge16 2.50", "Se145": "H147 1.47, Ge11 2.40", "H146": "Ge15 1.53"}, "loewdin_charges_e": {"Ge11": 0.14, "Ge15": 0.11, "Se145": -0.17, "H146": 0.0, "mean of all atoms": 0.03}, "gap_eV": {"r²SCAN+rVV10": 0.74, "HSE06-D3(BJ)": 1.08}, "dipole_e_Å": -0.16}]}, "structures": {"about": "Positions in Å of the reacting groups and the atoms that hold them, with the vacuum along +z. The slab is periodic in its plane, so two bonded atoms may be printed a cell apart. The minima and saddles are r²SCAN+rVV10's.", "the path's start": "Ge11 8.89 8.03 15.08; Ge12 11.37 8.01 15.76; Ge15 8.62 11.94 15.67; Ge16 11.02 11.98 14.90; Ge23 8.09 5.88 14.14; Ge27 8.12 10.11 14.01; Ge31 8.07 13.87 14.15; Se145 7.77 8.52 17.41; H146 8.03 9.99 17.14; H147 9.02 8.41 18.18", "the saddle": "Ge11 8.88 8.08 15.15; Ge12 11.38 8.02 15.77; Ge15 8.65 11.89 15.57; Ge16 11.06 11.97 14.89; Ge23 8.09 5.92 14.19; Ge27 8.14 10.08 13.93; Ge31 8.05 13.88 14.16; Se145 7.88 8.87 17.37; H146 8.19 10.46 16.86; H147 9.16 8.83 18.10", "the path's end": "Ge11 8.83 7.97 15.36; Ge12 11.37 8.00 15.79; Ge15 8.73 11.99 15.27; Ge16 11.20 11.99 14.89; Ge23 8.11 5.94 14.14; Ge27 8.08 9.94 14.09; Ge31 8.06 14.01 14.06; Se145 7.73 8.05 17.49; H146 8.40 12.03 16.77; H147 9.00 7.93 18.22"}, "run_times": ["relaxations with the learned potential PET-MAD and D3(BJ) (144 atoms): 27 s on 8 vCPUs (AMD EPYC).", "r²SCAN+rVV10 relaxation in our DFT code, with the learned potential PET-MAD choosing the steps, 7 runs (144 to 149 atoms): 70 to 954 s each on 16 vCPUs (AMD EPYC, Intel Xeon).", "r²SCAN+rVV10 single point in our DFT code, with a search for lower electronic states, 8 runs (144 to 147 atoms): 153 to 1,252 s each on 16 vCPUs (AMD EPYC, Intel Xeon).", "search for the step's paths with the learned potential PET-MAD and D3(BJ) (147 atoms): 2,982 s on 16 vCPUs (AMD EPYC).", "r²SCAN+rVV10 relaxation of a molecule in our DFT code, with the learned potential PET-MAD choosing the steps (3 atoms): 20 s on 8 vCPUs (AMD EPYC).", "r²SCAN+rVV10 single point of a molecule in our DFT code, with a search for lower electronic states (3 atoms): 17 s on 8 vCPUs (AMD EPYC).", "r²SCAN+rVV10 search for saddles and their ends in our DFT code, with the learned potential PET-MAD choosing the steps (147 atoms): 3,222 s on 16 vCPUs (AMD EPYC).", "rev-vdW-DF2 single point of a molecule in our DFT code, with a search for lower electronic states (3 atoms): 12 s on 8 vCPUs (AMD EPYC).", "RPBE single point of a molecule in our DFT code, with a search for lower electronic states (3 atoms): 6 s on 8 vCPUs (AMD EPYC).", "HSE06-D3(BJ) single point of a molecule in our DFT code, with a search for lower electronic states (3 atoms): 12 s on 8 vCPUs (AMD EPYC).", "rev-vdW-DF2 single point in our DFT code, with a search for lower electronic states (144 atoms): 159 s on 16 vCPUs (AMD EPYC).", "RPBE single point in our DFT code, with a search for lower electronic states (144 atoms): 130 s on 16 vCPUs (AMD EPYC).", "HSE06-D3(BJ) single point in our DFT code, with a search for lower electronic states (144 atoms): 44 s on one H200.", "rev-vdW-DF2 single points on 3 structures in our DFT code, with a search for lower electronic states (147 atoms): 606 s on 16 vCPUs (Intel Xeon).", "RPBE single points on 3 structures in our DFT code, with a search for lower electronic states (147 atoms): 644 s on 16 vCPUs (Intel Xeon).", "HSE06-D3(BJ) single points on 3 structures in our DFT code, with a search for lower electronic states (147 atoms): 132 s on one H100.", "r²SCAN+rVV10 force constants by finite differences in our DFT code, 4 runs (144 to 147 atoms): 954 to 4,840 s each on 16 vCPUs (AMD EPYC, Intel Xeon, Intel Xeon 6975P-C).", "r²SCAN+rVV10 force constants by finite differences in our DFT code (3 atoms): 35 s on 8 vCPUs (AMD EPYC)."]}